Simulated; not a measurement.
{"formula": "Cs2BaNp2O7", "space_group": "I4/mmm", "property": "relaxed structure and formation energy", "method": {"name": "r²SCAN+U (U = 1 eV on Np)", "program": "dft", "known_error": "On 18 oxides and halides of Np and Pu in our tests, each left out of the fit of its elements' energies, it missed measured formation enthalpies by 0.04 eV per atom on average, but, partly against estimated enthalpies, it put some halides 0.05 to 0.27 too low."}, "notes": ["A learned potential took the relaxation's first steps, and DFT finished it. No distortion of lower symmetry was looked for, except any that an order of spins or orbitals brings, so the crystal may be unstable against one.", "The values with spin–orbit coupling rest on a further run, with no atom moved and the spins started along c. All the others leave it out.", "The hull is built from a list of measured and predicted phases of these elements, in the same method. Most of those were relaxed by a learned potential and then loosely by DFT, which in a few left the potential's cell as it was.", "The energies of the metals with a U, and of O₂, F₂ and Cl₂, each have a shift that is fitted to measured formation enthalpies.", "A label such as O1 counts that element's sites, in the structure's order.", "The formation energy is relative to bcc Cs, bcc Ba, Np's fitted energy and O₂'s fitted energy.", "Our list of phases has no other structure of this formula, so none was compared.", "The moments on neptunium are the spins alone, without the orbital moment, which opposes the spin and is usually as large or larger. The real moments on neptunium, and their order, may be quite different, or they may vanish.", "Neptunium has no stable isotope, so this crystal is radioactive.", "The formation energy isn't corrected for spin–orbit coupling.", "In our tests on NpO₂ and PuO₂, the gap in r²SCAN+U was 0.9 to 1.4 eV too narrow (against the measured gaps in McCleskey et al., J. Appl. Phys. 113, 013515, 2013).", "With spin–orbit coupling a gap in r²SCAN+U is usually too narrow, so it needn't be nearer the real one than the gap without.", "r²SCAN+U can choose the wrong magnetic order, or give one to a crystal that really has none."], "caution": "Some of these results are doubtful; see the notes after them.", "structure": {"cell": {"a": 4.414, "c": 23.471}, "sites": [["Cs", "4e", 0, 0, 0.1907], ["Ba", "2a", 0, 0, 0], ["Np", "4e", 0, 0, 0.4085], ["O", "2b", 0, 0, 0.5], ["O", "4e", 0, 0, 0.3252], ["O", "8g", 0, 0.5, 0.083]], "relaxed_in": "r²SCAN+U (U = 1 eV on Np)", "before_relaxation": {"source": "a calculated one from the Alexandria database", "space_group": "I4/mmm", "cell": {"a": 4.403, "c": 24.02}, "sites": [["Cs", "4e", 0, 0, 0.1907], ["Ba", "2a", 0, 0, 0], ["Np", "4e", 0, 0, 0.4095], ["O", "2b", 0, 0, 0.5], ["O", "4e", 0, 0, 0.3271], ["O", "8g", 0, 0.5, 0.0831]]}}, "values": {"formation_energy_eV_per_atom": -2.973, "energy_above_hull_meV_per_atom": 8, "band_gap_eV": 1.3, "gap_is_direct": false, "least_direct_gap_eV": 1.61, "density_g_per_cm3": 7.18, "volume_Å3_per_atom": 19.05, "magnetic_order": "antiferromagnetic", "kind_of_order_is_decided_in_this_method": true, "net_moment_μB_per_formula_unit": 0.0, "band_gap_with_spin_orbit_eV": 1.01, "dimensions_of_bonding": 3, "is_polar": false, "nearest_neighbours_Å": {"Np–O": 1.96, "Ba–O": 2.94, "Cs–O": 3.14}, "neighbours": {"Cs": "9 O (4 at 3.14, 1 at 3.16 and 4 at 3.36 Å)", "Ba": "12 O (8 at 2.94 and 4 at 3.12 Å) [BaO₁₂ cuboctahedron]", "Np": "6 O (1 at 1.96, 1 at 2.15 and 4 at 2.22 Å) [NpO₆ octahedron, uneven bonds, angles 85 to 95°]", "O1": "2 Np at 2.15 Å (180° apart) and 4 Ba at 3.12 Å", "O2": "1 Np at 1.96 Å and 5 Cs (4 at 3.14 and 1 at 3.16 Å)", "O3": "2 Np at 2.22 Å (170° apart), 2 Ba at 2.94 Å and 2 Cs at 3.36 Å"}, "shortest_distances_of_other_pairs_Å": {"Ba–Np": 3.79, "Cs–Np": 3.89}, "lowest_mixture_of_other_formulas": [{"formula": "Cs2NpO4", "space_group": "I4/mmm", "share_of_atoms": 0.583, "formation_energy_eV_per_atom": -2.649, "structure_is_from": "the Materials Project"}, {"formula": "BaNpO3", "space_group": "Pnma", "share_of_atoms": 0.417, "formation_energy_eV_per_atom": -3.444, "structure_is_by_analogy": true}], "energy_above_that_mixture_meV_per_atom": 8}, "notes_on_the_results": {"notes": ["Through its 12 O, Ba shares faces with 4 Ba and 8 Np, and corners with 4 Ba. Through its 6 O, Np shares faces with 4 Ba, and corners with 5 Np (Np–O–Np 170 to 180°). That count leaves out Cs.", "In rougher runs, whose k-points may differ, another magnetic order lies only 2.1 meV per Np above the one that is given, and has a gap in r²SCAN+U that is about 0.3 eV wider.", "An order of the f orbitals strains the crystal by up to 0.2% and shifts atoms by up to 0.04 Å, which is averaged out in the structure that is given.", "Occupations of the f shells' natural orbitals, out of 1 for each spin, with U = 1 eV on Np: Np, majority 0.99 × 2, 0.38, 0.22, 0.18, 0.10, 0.09 and minority 0.22, 0.15 × 2, 0.09, 0.08, 0.05, 0.00. These 5f orbitals are found without spin–orbit coupling, which would mix them, so the real states are combinations of them.", "The electrons with a U may settle in several states, and this is the lowest that a search found in this cell. The orbitals with a U have less symmetry than the starting structure, and the atoms were free to follow.", "The band gap is indirect, from Γ to the zone-boundary point k = (0.5, 0.5, 0). The least direct gap lies at the zone-boundary point k = (0, 0, 1). Here k is in the reciprocal axes of the conventional cell."]}, "run_times": {"relaxation_and_ground_state": ["The learned potential PET-OMat, first guess at the structure, which DFT may not use (12 atoms): 8 s on 4 vCPUs (AMD EPYC).", "r²SCAN+U single point, 18 runs: from 13 s (12 atoms, 35 k-points, light settings) to 1.8 min (24 atoms, 20 k-points, spin-polarised, light settings) on 4 vCPUs, summing to 14 min.", "r²SCAN+U single point, 7 runs (spin-polarised): from 14 s (12 atoms, 49 k-points) to 71 s (24 atoms, 30 k-points, light settings) on 16 vCPUs, summing to 4.7 min.", "r²SCAN+U search for the lowest filling of the orbitals, 3 runs (12 atoms, spin-polarised, light settings): from 33 s (20 k-points) to 1.9 min (25 k-points) on 4 vCPUs, summing to 3.4 min.", "r²SCAN+U relaxation (12 atoms, 49 k-points, spin-polarised, 8 steps): 5.5 min on 4 vCPUs (AMD EPYC).", "r²SCAN+U relaxation, 4 runs (12 atoms, spin-polarised): from 83 s (35 k-points, 5 steps) to 7.0 min (200 k-points, 4 steps) on 16 vCPUs (Intel Xeon), summing to 12 min.", "r²SCAN+U single point with band energies, 2 runs (12 atoms, 200 k-points, spin-polarised): 3.0 min (bands at 146 k-points) and 3.3 min (bands at 43 k-points) on 16 vCPUs (Intel Xeon).", "r²SCAN+U single point with band energies (12 atoms, 25 k-points, bands at 14 k-points, spin-polarised): 1.7 min on 4 vCPUs (Intel Xeon).", "r²SCAN+U+SOC single point with band energies, 2 runs (12 atoms, 25 k-points): 87 s (bands at 14 k-points) and 10 min (with a search for the band edges over many further k-points) on 16 vCPUs (Intel Xeon).", "Together these used 11 vCPU-hours."]}}